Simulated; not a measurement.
{"formula": "V3AuC", "space_group": "Pm-3m", "property": "magnetic ground state among collinear orders", "method": {"name": "r²SCAN", "program": "dft", "known_error": "On metals of V to Ni other than oxides and halides in our tests, it told rightly whether a magnet has a net moment or is an antiferromagnet in 82 of 96, made strong magnets' net moments 14% too large on average, and gave moments to 13 of 22 that have no magnetic order. Its competing phases and elements may have used any of our builds. Put on one zero, their energies agreed within 0.13 meV per atom in nine of ten, but about one magnetic run in fifty ended in another state."}, "notes": ["The moments are spins alone, and a site's is that within a sphere whose radius is about 0.4 of its atom's shortest bond.", "The values with spin–orbit coupling rest on a further run, with no atom moved and the spins started along c. All the others leave it out.", "Plain r²SCAN's moments in the antiferromagnetic metals that we tested were about right where the measured ones are large, but 1 to 2 μB too high where those are about 2 μB or less. Plain r²SCAN also gives moments, small or large, to many metals that have no magnetic order."], "caution": "Some of these results are doubtful; see the notes after them.", "structure": {"cell": {"a": 4.013}, "sites": [["V", "3c", 0, 0.5, 0.5], ["Au", "1a", 0, 0, 0], ["C", "1b", 0.5, 0.5, 0.5]], "relaxed_in": "r²SCAN", "starting_structure": "a calculated one from the Alexandria database"}, "values": {"magnetic_order": "antiferromagnetic", "kind_of_order_is_decided_in_this_method": true, "net_moment_μB_per_formula_unit": 0.0, "site_moments_μB": {"V": [0.98, -0.98, 0.81, -0.81]}, "with_spin_orbit": {"sizes_of_spin_moments_μB": {"V": {"from": 0.81, "to": 0.99}}}, "without_it_on_the_same_k_points": {"sizes_of_spin_moments_μB": {"V": {"from": 0.81, "to": 0.99}}}, "list_of_orders": [{"order": "the ground state's order (spins opposed in 2/3 of the V–V pairs at 2.84 Å and 1/3 of the bridged V–V pairs at 4.01 Å)", "energy_meV_per_magnetic_atom": -38}, {"order": "spins opposed in 1/3 of the V–V pairs at 2.84 Å and 1/3 of the bridged V–V pairs at 4.01 Å", "energy_meV_per_magnetic_atom": -24}, {"order": "spins opposed in half of the V–V pairs at 2.84 Å and all of the bridged V–V pairs at 4.01 Å", "energy_meV_per_magnetic_atom": -23}, {"order": "parallel spins", "energy_meV_per_magnetic_atom": 0}]}, "ground_state": {"method": "r²SCAN", "program": "dft", "energy_above_hull_meV_per_atom": 23}, "notes_on_the_results": {"notes": ["By their coarse meshes of k-points, the list's energies can be several meV off.", "Spins are opposed in 2/3 of the V–V pairs at 2.84 Å and in 1/3 at 4.01 Å.", "This is the lowest state found from six collinear starts. The list's distances and energies, per V, are from rougher runs with fewer k-points, on the structure relaxed from parallel spins. With the two compared states relaxed and with the full k-points, this state lies 39 meV per V below parallel spins. The list leaves out further states, from −16.0 up.", "In its magnetic order, a distortion shifts atoms by up to 0.01 Å, which is averaged out in the structure that is given."]}}